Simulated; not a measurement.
{"formula": "Ba2PtUS6", "space_group": "I4/m", "property": "band gap", "method": {"name": "HSE06, without phonons or spin–orbit coupling, but for the values that name the coupling", "program": "dft", "known_error": "In our three tests on gaps that end in an empty f level, HSE06 without spin–orbit coupling lay 0 to 1.1 eV above the measured optical gap."}, "notes": ["HSE06's band edges were sought on its k-mesh, at points where the ground state's bands lie at or near their edges, and where its own levels pointed to a narrower gap. So a place that symmetry doesn't fix is usually taken from those bands, and is only rough.", "The change that spin–orbit coupling makes to the gap is from HSE06 made self-consistent with it.", "Coordinates of k are in the reciprocal axes of the conventional cell."], "structure": {"cell": {"a": 6.625, "c": 11.276}, "sites": [["Ba", "4d", 0, 0.5, 0.25], ["Pt", "2a", 0, 0, 0], ["U", "2b", 0, 0, 0.5], ["S", "4e", 0, 0, 0.2747], ["S", "8h", 0.171, 0.3049, 0]], "relaxed_in": "r²SCAN+rVV10", "starting_structure": "a calculated one from the Alexandria database"}, "values": {"band_gap_eV": 1.84, "gap_type": "indirect", "valence_top_at": "zone-boundary point k = (0.5, 0, 0.5)", "conduction_bottom_at": "zone-boundary point k = (0, 0, 1)", "least_direct_gap_eV": 1.91, "least_direct_gap_at": "near k = (0.25, 0.25, 0.5)", "band_gap_with_spin_orbit_eV": 1.56, "least_direct_gap_with_spin_orbit_eV": 1.7}, "ground_state": {"method": "r²SCAN+rVV10", "program": "dft", "energy_above_hull_meV_per_atom": 67, "band_gap_eV": 0.84, "band_gap_with_spin_orbit_eV": 0.59, "magnetic_order": "none"}, "notes_on_the_results": {"notes": ["The coupling changes the ground state's gap by at most a third, and on average narrows its direct gaps by under a third of the least one, so the bands are taken not to be inverted by it."]}, "run_times": {"this_property": ["HSE06 single point (10 atoms, 4×4×4 k-mesh): 94 s on 16 vCPUs (Intel Xeon).", "HSE06 single point with band energies (10 atoms, 32 k-points, bands at 2 k-points): 53 s on 16 vCPUs (Intel Xeon).", "HSE06+SOC single point with band energies (10 atoms, 4×4×4 k-mesh, bands at 1 k-point): 11 min on 16 vCPUs (Intel Xeon).", "Together these used 3.5 vCPU-hours."]}}